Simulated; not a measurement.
{"formula": "LaMnNiP2", "space_group": "I-4m2", "property": "relaxed structure and formation energy", "method": {"name": "r²SCAN", "program": "dft", "known_error": "On magnetic metals in our tests, it missed measured formation enthalpies by 0.08 eV per atom and volumes by 2% on average. Its competing phases and elements may have used any of our builds. Put on one zero, their energies agreed within 0.13 meV per atom in nine of ten, but about one magnetic run in fifty ended in another state."}, "notes": ["A learned potential took the relaxation's first steps, and DFT finished it. No distortion of lower symmetry was looked for, except any that an order of spins or orbitals brings, so the crystal may be unstable against one.", "The hull is built from a list of measured and predicted phases of these elements, in the same method. Most of those were relaxed by a learned potential and then loosely by DFT, which in a few left the potential's cell as it was.", "In our tests the cohesive energies of 22 transition metals missed by 0.4 eV per atom on average, and a compound carries its elements' errors in proportion.", "The states at the Fermi level are averaged over about 0.1 eV.", "Our list of phases has no other structure of this formula, so none was compared.", "r²SCAN can give a metal moments that are too large, or that the real one lacks, and can choose the wrong order."], "structure": {"cell": {"a": 3.882, "c": 11.417}, "sites": [["La", "2a", 0, 0, 0], ["Mn", "2c", 0, 0.5, 0.25], ["Ni", "2d", 0, 0.5, 0.75], ["P", "4e", 0, 0, 0.362]], "relaxed_in": "r²SCAN", "before_relaxation": {"source": "a calculated one from the Alexandria database", "space_group": "I-4m2", "cell": {"a": 3.765, "c": 11.496}, "sites": [["La", "2a", 0, 0, 0], ["Mn", "2c", 0, 0.5, 0.25], ["Ni", "2d", 0, 0.5, 0.75], ["P", "4e", 0, 0, 0.3555]]}}, "values": {"formation_energy_eV_per_atom": -1.041, "energy_above_hull_meV_per_atom": 72, "cohesive_energy_eV_per_atom": 4.76, "band_gap_eV": 0.0, "states_at_fermi_level_per_eV_per_atom": 0.33, "unenhanced_sommerfeld_coefficient_mJ_per_K2_per_mol_of_atoms": 0.78, "density_g_per_cm3": 6.07, "volume_Å3_per_atom": 17.21, "magnetic_order": "ferromagnetic", "kind_of_order_is_decided_in_this_method": true, "net_moment_μB_per_formula_unit": 3.97, "dimensions_of_bonding": 3, "is_polar": false, "nearest_neighbours_Å": {"Mn–P": 2.32, "Ni–P": 2.32, "La–P": 3.17}, "neighbours": {"La": "8 P at 3.17 Å, 4 Mn at 3.45 Å, 4 Ni at 3.45 Å and 4 La at 3.88 Å [LaP₈ cube]", "Mn": "4 P at 2.32 Å, 4 Ni at 2.75 Å and 4 La at 3.45 Å [MnP₄ tetrahedron]", "Ni": "4 P at 2.32 Å, 4 Mn at 2.75 Å and 4 La at 3.45 Å [NiP₄ tetrahedron]", "P": "2 Mn at 2.32 Å, 2 Ni at 2.32 Å and 4 La at 3.17 Å"}, "shortest_distances_of_other_pairs_Å": {"Mn–Mn": 3.88, "Ni–Ni": 3.88}, "lowest_mixture_of_other_formulas": [{"formula": "MnNiP", "space_group": "Pnma", "share_of_atoms": 0.6, "formation_energy_eV_per_atom": -0.64, "structure_is_from": "the Materials Project"}, {"formula": "LaP", "space_group": "Fm-3m", "share_of_atoms": 0.4, "formation_energy_eV_per_atom": -1.823, "structure_is_from": "the Materials Project"}], "energy_above_that_mixture_meV_per_atom": 72}, "notes_on_the_results": {"notes": ["Through its 8 P, La shares faces with 4 La, edges with 4 La, 4 Mn and 4 Ni, and corners with 8 Mn and 8 Ni. Through its 4 P, Mn shares edges with 4 La and 4 Ni, and corners with 8 La and 4 Mn (Mn–P–Mn 113°). Through its 4 P, Ni shares edges with 4 La and 4 Mn, and corners with 8 La and 4 Ni (Ni–P–Ni 113°).", "The formation energy is relative to double hcp La, antiferromagnetic δ-Mn (lower in r²SCAN than its usual form), ferromagnetic fcc Ni and black P (measured enthalpies usually start from red P or else from white P, which lies higher)."]}, "run_times": {"relaxation_and_ground_state": ["The learned potential PET-OMat, first guess at the structure, which DFT may not use (5 atoms): 12 s on 4 vCPUs (AMD EPYC).", "r²SCAN single point, 7 runs (spin-polarised): from 8 s (5 atoms, 147 k-points) to 33 s (5 atoms, 1,200 k-points) on 4 vCPUs (AMD EPYC), summing to 2.3 min.", "r²SCAN single point, 3 runs (spin-polarised): from 16 s (10 atoms, 288 k-points, light settings) to 18 s (10 atoms, 600 k-points) on 16 vCPUs (AMD EPYC), summing to 50 s.", "r²SCAN relaxation (5 atoms, 512 k-points, spin-polarised, 6 steps): 29 s on 4 vCPUs (AMD EPYC).", "r²SCAN relaxation (10 atoms, 256 k-points, spin-polarised, 4 steps): 15 s on 16 vCPUs (AMD EPYC).", "r²SCAN single point with band energies (5 atoms, 1,200 k-points, bands at 210 k-points, spin-polarised): 15 s on 16 vCPUs (AMD EPYC).", "Together these used 33 vCPU-minutes."]}}